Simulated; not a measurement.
{"formula": "MoO(P2O7)", "space_group": "P2_1/c", "property": "band gap", "method": {"name": "HSE06, without phonons or spin–orbit coupling, but for the values that name the coupling", "program": "dft", "known_error": "In our tests on 25 oxides of early transition metals to which it gave 2 to 4 eV, HSE06 missed the measured gap, mostly an edge of absorption, by 0.4 eV on average, and was usually too wide."}, "values": {"band_gap_eV": 3.14, "gap_type": "direct", "valence_top_at": "Γ", "conduction_bottom_at": "Γ", "least_direct_gap_eV": 3.14, "band_gap_with_spin_orbit_eV": 3.14}, "structure": {"cell": {"a": 4.84, "b": 12.853, "c": 10.963, "beta": 110.41}, "sites": [["Mo", "4e", 0.0961, 0.0639, 0.2827], ["P", "4e", 0.3187, 0.0945, 0.6173], ["P", "4e", 0.3879, 0.7401, 0.2046], ["O", "4e", 0.1071, 0.0458, 0.1355], ["O", "4e", 0.1068, 0.0968, 0.4811], ["O", "4e", 0.1968, 0.0394, 0.7135], ["O", "4e", 0.1998, 0.6691, 0.2625], ["O", "4e", 0.2245, 0.682, 0.6111], ["O", "4e", 0.4157, 0.1638, 0.3392], ["O", "4e", 0.3782, 0.2112, 0.6642], ["O", "4e", 0.3843, 0.5454, 0.87]], "relaxed_in": "r²SCAN", "starting_structure": "a calculated one from the Materials Project"}, "ground_state": {"method": "r²SCAN", "program": "dft", "energy_above_hull_meV_per_atom": 23, "band_gap_eV": 2.11, "magnetic_order": "none"}, "notes_on_the_results": {"notes": ["Spin–orbit coupling doesn't change the gap in r²SCAN on this structure, and so is taken not to change HSE06's.", "The remaining notes are on the crystal's structure and ground state.", "The crystal lies 23 meV per atom above another structure of this formula, one from the Materials Project in space group P2_12_12."]}, "run_times": {"this_property": ["HSE06 single point with band energies (44 atoms, 20 k-points, bands at 6 k-points): 56 s on 32 vCPUs (Intel Xeon).", "r²SCAN+SOC single point with band energies (44 atoms, 20 k-points, with a search for the band edges over many further k-points): 57 s on 16 vCPUs (Intel Xeon).", "Together these used 45 vCPU-minutes.", "Of these, the runs added for a study of the band edges with spin–orbit coupling (methods run: r²SCAN+SOC) used 15 vCPU-minutes.", "A calculation may also rest on runs that weren't added for it."]}}